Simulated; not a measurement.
{"formula": "FrNiGaF6", "space_group": "Imma", "property": "refractive index and optical absorption", "method": {"name": "r²SCAN+U by independent particles, moved to HSE06's gap, without excitons, local fields, phonons or spin–orbit coupling", "program": "dft", "known_error": "We have no test on magnets, and in our tests on 54 other crystals with direct gaps over 1.2 eV, it missed the refractive index measured below the gap by 3% on average."}, "notes": ["In a magnet one shift for all transitions is crude, and those within an ion's own shell, which colour many such crystals, are missing.", "The onsets share the error of HSE06's gap. In our tests on 44 magnetic insulators of 3d metals, HSE06 missed the measured gap, mostly an edge of absorption, by 0.7 eV on average, and was usually too wide.", "The remaining notes are on the crystal's structure and ground state.", "Nearly all the compounds of Fr from which the hull is built are copies of like elements' compounds, so a missing competing phase is likelier than usual.", "In our tests on five chlorides and bromides, the gap in r²SCAN with a U was up to 1.5 eV too narrow. We have tested no fluoride, whose gap may be several eV too narrow.", "r²SCAN+U can choose the wrong magnetic order, or give one to a crystal that really has none."], "structure": {"cell": {"a": 7.288, "b": 7.301, "c": 10.297}, "sites": [["Fr", "4e", 0, 0.25, 0.6225], ["Ni", "4c", 0.25, 0.25, 0.25], ["Ga", "4a", 0, 0, 0], ["F", "4e", 0, 0.25, 0.3239], ["F", "4e", 0, 0.25, 0.9399], ["F", "16j", 0.1839, 0.05, 0.1221]], "relaxed_in": "r²SCAN+U (U = 2.4 eV on Ni)", "starting_structure": "a guess, made by putting other elements into another crystal's structure, with its cell estimated from like compounds, by learned potentials and a fit to DFT's volumes"}, "values": {"refractive_index_at_long_wavelengths": 1.53, "electronic_permittivity": 2.34, "refractive_index_at_589_nm": 1.54, "refractive_index_at_589_nm_by_polarisation": {"along a": 1.55, "along b": 1.53, "along c": 1.54}, "birefringence_at_long_wavelengths": 0.01, "birefringence_at_589_nm": 0.01, "abbe_number": 79, "onset_of_direct_absorption_at_1_per_μm_eV": 6.35, "onset_above_band_gap_eV": 0.54, "onset_of_direct_absorption_at_10_per_μm_eV": 8.19, "direct_absorption_at_589_nm_per_μm": 0, "efficiency_of_an_ideal_solar_cell_0.5_μm_thick_by_direct_absorption_percent": 0.0}, "ground_state": {"method": "r²SCAN+U", "program": "dft", "energy_above_hull_meV_per_atom": 0, "magnetic_order": "antiferromagnetic"}, "notes_on_the_results": {"notes": ["Every transition is moved up by 0.98 eV, which makes the least direct gap 5.81 eV, as in HSE06. That is also its band gap.", "The transition across r²SCAN+U's least direct gap, at Γ, is forbidden or nearly so: its Kane energy 2|p|²/m is under 0.01 eV. The first transition at that point whose mean Kane energy is 1 eV or more lies 1.81 eV higher.", "Direct absorption that is under 1 per μm, but can still matter in a thick piece, begins at the least direct gap of 5.81 eV.", "Some polarisation reaches 1 per μm at 6.33 eV, and at 6.97 eV all of them do, a spread of 0.63 eV. By axis, it is first reached at 6.33 eV along a, 6.97 eV along b and 6.34 eV along c.", "Up to 13 eV, the mean ε₂, smoothed by 0.1 eV, has peaks of 0.99 at 8.6 eV and 1.0 at 9.7 eV."]}, "run_times": {"this_property": ["HSE06 single point with band energies (18 atoms, 3×3×3 k-mesh, bands at 5 k-points, spin-polarised): 37 s on 32 vCPUs (Intel Xeon).", "r²SCAN+U single point with independent-particle optics, 2 runs (18 atoms, 5×5×5 k-mesh, spin-polarised): 81 s (1 k-point for the optics, 46 empty bands) and 16 min (68 empty bands, k·p interpolation between the k-points) on 16 vCPUs (Intel Xeon).", "Together these used 4.9 vCPU-hours."]}}